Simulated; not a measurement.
{"formula": "Y4Ni3RuSi4", "space_group": "P-4m2", "property": "band gap", "method": {"name": "HSE06, without phonons or spin–orbit coupling", "program": "dft", "known_error": "In our tests HSE06 closed several narrow gaps, of up to 0.3 eV, and an optical one of 0.75 eV. A zero can also be false where the real crystal has a lower symmetry."}, "caution": "The crystal's structure or ground state is in some doubt; see the notes after the results.", "values": {"band_gap_eV": 0.0}, "structure": {"cell": {"a": 4.008, "c": 13.39}, "sites": [["Y", "2g", 0, 0.5, 0.1559], ["Y", "2g", 0, 0.5, 0.6673], ["Ni", "1a", 0, 0, 0], ["Ni", "1b", 0.5, 0.5, 0], ["Ni", "1c", 0.5, 0.5, 0.5], ["Ru", "1d", 0, 0, 0.5], ["Si", "2g", 0, 0.5, 0.401], ["Si", "2g", 0, 0.5, 0.9083]], "relaxed_in": "r²SCAN", "starting_structure": "a calculated one, made by putting other elements into a structure from the Materials Project or the Crystallography Open Database and relaxing it with the learned potential PET-OMat"}, "ground_state": {"method": "r²SCAN", "program": "dft", "energy_above_hull_meV_per_atom": 33, "band_gap_eV": 0.0, "magnetic_order": "ferromagnetic", "kind_of_order_is_decided_in_this_method": false}, "notes_on_the_results": {"notes": ["Neither spin has a gap at the Fermi level in HSE06.", "The remaining notes are on the crystal's structure and ground state.", "The magnetic order is undecided, since a rougher run with opposed spins, which are slight within the atomic spheres, ended near or below parallel spins and wasn't followed up. DFT often gives a metal weak moments that the real one lacks, so this one's may not be real."]}, "run_times": {"this_property": ["HSE06 single point with band energies (12 atoms, 98 k-points, bands at 13 k-points, spin-polarised): 2.7 min on 16 vCPUs (AMD EPYC)."]}}